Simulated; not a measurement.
{"formula": "Y6IrO12", "space_group": "R-3", "property": "magnetic ground state among collinear orders", "method": {"name": "r²SCAN", "program": "dft", "known_error": "On insulators without a U in our tests, it told rightly whether a magnet has a net moment or is an antiferromagnet in 124 of 135, missed measured ordered moments by 0.4 μB on average, and gave an order to 9 of 22 that really have none."}, "notes": ["The moments are spins alone, and a site's is that within a sphere whose radius is about 0.4 of its atom's shortest bond. That holds only a third to three quarters of a 4d or 5d ion's spin.", "A label such as O2 counts that element's sites, in the structure's order.", "The values with spin–orbit coupling rest on a further run, with no atom moved and the spins started along c. All the others leave it out.", "With spin–orbit coupling a gap in r²SCAN is usually too narrow, so it needn't be nearer the real one than the gap without.", "The magnetic orders were compared without spin–orbit coupling, which is strong on Ir, and can change which is lowest."], "caution": "Some of these results are doubtful; see the notes after them.", "structure": {"cell": {"a": 9.756, "c": 9.324}, "sites": [["Y", "18f", 0.0427, 0.2547, 0.6443], ["Ir", "3a", 0, 0, 0], ["O", "18f", 0.0325, 0.2241, 0.401], ["O", "18f", 0.0413, 0.1859, 0.8892]], "relaxed_in": "r²SCAN", "starting_structure": "a calculated one from the Alexandria database"}, "values": {"magnetic_order": "antiferromagnetic", "kind_of_order_is_decided_in_this_method": true, "net_moment_μB_per_formula_unit": 0.0, "site_moments_μB": {"Ir": [1.22, -1.22], "O2": [0.16, -0.16]}, "with_spin_orbit": {"sizes_of_spin_moments_μB": {"Ir": 1.15, "O": {"from": 0.0, "to": 0.16}}}, "without_it_on_the_same_k_points": {"sizes_of_spin_moments_μB": {"Ir": 1.22, "O": {"from": 0.0, "to": 0.17}}}, "list_of_orders": [{"order": "the ground state's order (spins opposed in 1/3 of the Ir–Ir pairs at 6.43 Å)", "energy_meV_per_magnetic_atom": -2.1}, {"order": "spins opposed in 2/3 of the Ir–Ir pairs at 6.43 Å", "energy_meV_per_magnetic_atom": -1.5}, {"order": "spins opposed in all of the Ir–Ir pairs at 6.43 Å", "energy_meV_per_magnetic_atom": -0.9}, {"order": "parallel spins", "energy_meV_per_magnetic_atom": 0}]}, "ground_state": {"method": "r²SCAN", "program": "dft", "energy_above_hull_meV_per_atom": 0}, "notes_on_the_results": {"notes": ["By their coarse meshes of k-points, the list's energies can be several meV off.", "Spins are opposed in 1/3 of the Ir–Ir pairs at 6.43 Å and in 2/3 at 8.39 Å. The spins form alternating (101) layers, 6.3 Å apart.", "This is the lowest state found from five collinear starts. The list's distances and energies, per Ir, are from rougher runs with fewer k-points, on the structure relaxed from parallel spins. With the full k-points, and relaxed only where that promised a gain, this state lies 2.1 meV per Ir below parallel spins. The list leaves out the state without moments, which lies at +891.", "The ground state's band edges weren't searched for again with spin–orbit coupling, so its gap with that may be too wide.", "Without a U, the gap in r²SCAN of a compound with moments on an open d shell can be several times too narrow."]}}